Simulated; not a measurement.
{"formula": "PrNi", "space_group": "Cmcm", "property": "relaxed structure and ground state", "method": {"name": "AM05", "program": "VASP 6.6.1", "in_general": "The crystal is relaxed with density functional theory in VASP, a plane-wave PAW code, using AM05, a GGA functional, with spin. DFT starts from a learned potential's guess (PET-MAD or PET-OMat) where that lies near the starting structure, and from the starting structure too where the guess goes far. A few collinear magnetic orders are tried wherever a moment survives, and the relaxation keeps the starting symmetry unless such an order lowers it. All this is at 0 K, for perfectly ordered crystals, without zero-point energy, spin–orbit coupling, a Hubbard U or long-range dispersion forces. VASP gives the energies, forces and stresses, and our own optimiser moves the atoms and the cell, with the stress corrected for the finite cutoff.", "caveats": ["Holding 4f in the core can leave false steps in formation energy against La and Lu, which keep it in the valence. We haven't measured them in AM05. A frozen 4f shell overstates the lanthanides' contraction. In our r²SCAN tests against measured cells, insulators' volumes were typically 2% too large with Pr or Nd and 1 to 2% too small with Dy to Tm, against 0.5% too large with Y, La or Lu.", "Our PAW files hold the 4f electrons of Pr in the core, as those of a trivalent ion, so its 4f moments and levels are left out unless a method treats that shell by name."]}, "notes": ["Pr is calculated as trivalent, with its 4f electrons held in the core, so their moment and levels are left out.", "Holding 4f in the core can leave false steps in formation energy against La and Lu, which keep it in the valence. We haven't measured them in AM05. A frozen 4f shell overstates the lanthanides' contraction. In our r²SCAN tests against measured cells, insulators' volumes were typically 2% too large with Pr or Nd and 1 to 2% too small with Dy to Tm, against 0.5% too large with Y, La or Lu."], "values": {"volume_Å3_per_atom": 21.36, "density_g_per_cm3": 7.76, "formation_energy_eV_per_atom": -0.243, "band_gap_eV": 0.0, "magnetic_order_without_4f_moments": "none"}, "structure": {"cell": {"a": 3.802, "b": 10.546, "c": 4.262}, "sites": [["Pr", "4c", 0, 0.1377, 0.25], ["Ni", "4c", 0, 0.4309, 0.25]], "relaxed_in": "AM05", "starting_structure": "a measured one from the Crystallography Open Database", "before_relaxation": {"space_group": "Cmcm", "cell": {"a": 3.831, "b": 10.543, "c": 4.369}, "sites": [["Pr", "4c", 0, 0.1382, 0.25], ["Ni", "4c", 0, 0.4276, 0.25]]}}, "measured": ["Measured at an unlisted temperature: a = 3.831 Å, b = 10.543 Å and c = 4.369 Å (Physical Review B 68, 134452, 2003; COD 1534001). The relaxed volume is 3.2% smaller. In the measured cell, the relaxed fractional coordinates put every atom within 0.04 Å of its measured place."], "notes_on_the_results": {"notes": ["Relaxed PrNi: space group Cmcm, 4 atoms in the primitive cell, 21.36 Å³ per atom, 7.76 g/cm³", "Neighbours: Pr has 7 Ni (2 at 2.89, 4 at 2.95 and 1 at 3.09 Å) and 8 Pr (2 at 3.60, 4 at 3.71 and 2 at 3.80 Å). Ni has 2 Ni at 2.58 Å (111° apart) and 7 Pr (2 at 2.89, 4 at 2.95 and 1 at 3.09 Å).", "Formation energy: −0.243 eV per atom, from double hcp Pr (space group P6_3/mmc) and ferromagnetic fcc Ni (space group Fm-3m).", "Magnetism: no moments. No lower state came from starting with parallel spins. Pr's 4f moment is left out, since its 4f electrons are held in the core.", "Band gap (AM05): none, so it is a metal. The density of states at the Fermi level, averaged over about 0.1 eV, is 0.81 per eV per atom."]}, "run_times": {"this_calculation": ["VASP, AM05 single point, 3 runs (4 atoms, light settings): from 23 s (75 k-points, spin-polarised) to 35 s (270 k-points, spin-polarised) on 16 vCPUs, summing to 85 s.", "The learned potential PET-OMat, finite-difference Hessian to precondition DFT's relaxation, 2 runs (4 atoms): 10 s each on 4 vCPUs (AMD EPYC).", "VASP, AM05 relaxation, 2 runs (4 atoms): 2.3 min (216 k-points, 6 steps) and 5.1 min (1,350 k-points, 4 steps) on 16 vCPUs (AMD EPYC).", "VASP, AM05 single point with band energies (4 atoms, 480 k-points, bands at 238 k-points): 91 s on 16 vCPUs (AMD EPYC).", "Together these used 2.8 vCPU-hours."]}}